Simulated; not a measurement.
{"formula": "Cs2ZrF6", "space_group": "P-3m1", "property": "band gap under pressure", "method": {"name": "r²SCAN, from cells of slightly less and more volume with the shape and atoms relaxed, at 0 K", "program": "dft", "known_error": "In our tests of r²SCAN on nine mostly stiff crystals without moments, the gap's dE/d ln V was on average 1.0 eV from the measured one and its dE/dP 7 meV per GPa, though a soft crystal's error per GPa can be many times that."}, "notes": ["The remaining notes are on the crystal's structure and ground state.", "The gap of a halide in r²SCAN is typically 25 to 35% too narrow, by our tests."], "caution": "Some of these results are doubtful; see the notes after them.", "structure": {"cell": {"a": 6.4, "c": 4.977}, "sites": [["Cs", "2d", "1/3", "2/3", 0.3023], ["Zr", "1a", 0, 0, 0], ["F", "6i", 0.1521, 0.8479, 0.7771]], "relaxed_in": "r²SCAN", "starting_structure": "a measured one from the Crystallography Open Database"}, "values": {"gap_slope_with_pressure_meV_per_GPa": 4.6, "gap_slope_with_log_volume_eV": -0.11, "least_direct_gap_slope_with_log_volume_eV": -0.27, "hydrostatic_bulk_modulus_GPa": 24.4}, "ground_state": {"method": "r²SCAN", "program": "dft", "energy_above_hull_meV_per_atom": 0, "band_gap_eV": 7.7, "magnetic_order": "none"}, "notes_on_the_results": {"notes": ["With 2% less and more volume (steps of 0.02 in ln V), and the shape and atoms relaxed, the pressure changes by +0.52 and −0.46 GPa, which is a bulk modulus of 24.4 GPa. Each 1% of volume changes a by 0.25% and c by 0.49%.", "The r²SCAN gap changes by +2 meV when squeezed and by −3 meV when stretched, so dE/d ln V is −0.11 eV and dE/dP is 4.6 meV per GPa.", "The least direct gap changes by +5 meV when squeezed and by −6 meV when stretched, so its dE/d ln V is −0.27 eV and its dE/dP is 11.1 meV per GPa.", "A slope of under 1 eV in the volume is within the method's error, so even its sign is unsure.", "The remaining notes are on the crystal's structure and ground state.", "Learned potentials relaxed some other structures of this formula and put them higher, and DFT didn't calculate them, so one may still be lower."]}, "run_times": {"this_property": ["r²SCAN relaxation in a fixed cell, 5 runs (9 atoms, 243 k-points): from 5 s (1 step) to 9 s (4 steps) on 16 vCPUs (AMD EPYC), summing to 37 s.", "r²SCAN single point with band energies, 3 runs (9 atoms, 60 k-points, bands at 52 k-points): 9 to 11 s each on 4 vCPUs (AMD EPYC), summing to 29 s.", "Together these used 12 vCPU-minutes."]}}